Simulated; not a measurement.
{"formula": "PbTi3O7", "space_group": "P2_1/m", "property": "electronic permittivity and Born charges", "method": {"name": "HSE06 perturbation theory, with the ions held, on the structure from r²SCAN", "program": "dft", "known_error": "In our tests of HSE06 on 19 crystals without moments, the electronic permittivity was typically 2% from the measured one, and at worst 35% too low."}, "notes": ["The indices and the reflectance, at normal incidence, hold well below the gap and above the vibrations, and the polarisability is by Clausius and Mossotti's relation. A single permittivity is a mean over directions, and the single index and the reflectance follow from the mean electronic permittivity. The principal indices are listed lowest first, and the birefringence is their spread.", "Tensors have x along a and y in the plane of a and b, and a Born tensor is that of the atom at its site's listed position, with a row for each direction of the field. An element's sites are numbered in the structure's order.", "The structure's stability wasn't tested in HSE06.", "The values leave out spin–orbit coupling.", "The remaining notes are on the crystal's structure and ground state.", "The gap in r²SCAN is typically 20 to 30% too narrow, by our tests."], "structure": {"cell": {"a": 6.607, "b": 3.805, "c": 10.757, "beta": 98.2}, "sites": [["Pb", "2e", 0.0042, 0.25, 0.1503], ["Ti", "2e", 0.2538, 0.25, 0.6553], ["Ti", "2e", 0.5517, 0.25, 0.8986], ["Ti", "2e", 0.6942, 0.25, 0.5653], ["O", "2e", 0.2504, 0.25, 0.8237], ["O", "2e", 0.3556, 0.25, 0.4787], ["O", "2e", 0.4741, 0.25, 0.0732], ["O", "2e", 0.566, 0.25, 0.7143], ["O", "2e", 0.7443, 0.25, 0.383], ["O", "2e", 0.8324, 0.25, 0.9443], ["O", "2e", 0.9553, 0.25, 0.629]], "relaxed_in": "r²SCAN", "starting_structure": "a calculated one from the Materials Project"}, "values": {"electronic_permittivity": 5.4, "refractive_index": 2.32, "principal_refractive_indices": [2.282, 2.327, 2.359], "birefringence": 0.078, "reflectance_below_the_gap": 0.159, "electronic_polarisability_Å3_per_formula_unit": 19.0, "electronic_permittivity_tensor": [[5.56, 0, -0.03], [0, 5.41, 0], [-0.03, 0, 5.21]], "born_charges_e": [{"site": "Pb", "mean": 3.49, "tensor": [[3.19, 0, -0.17], [0, 3.88, 0], [-0.51, 0, 3.38]]}, {"site": "Ti1", "mean": 5.67, "tensor": [[5.84, 0, 0.14], [0, 5.97, 0], [-0.05, 0, 5.22]]}, {"site": "Ti2", "mean": 6.05, "tensor": [[6.28, 0, 0.12], [0, 6.16, 0], [0.84, 0, 5.72]]}, {"site": "Ti3", "mean": 5.55, "tensor": [[6.1, 0, -0.34], [0, 5.07, 0], [-0.04, 0, 5.47]]}, {"site": "O1", "mean": -2.95, "tensor": [[-3.24, 0, -0.25], [0, -1.96, 0], [-0.14, 0, -3.65]]}, {"site": "O2", "mean": -2.86, "tensor": [[-2.03, 0, 0.04], [0, -4.22, 0], [0.1, 0, -2.35]]}, {"site": "O3", "mean": -3.04, "tensor": [[-1.61, 0, 0.76], [0, -5.13, 0], [0.48, 0, -2.4]]}, {"site": "O4", "mean": -2.99, "tensor": [[-3.49, 0, 1.08], [0, -1.13, 0], [0.82, 0, -4.35]]}, {"site": "O5", "mean": -2.99, "tensor": [[-1.42, 0, 0.5], [0, -5.01, 0], [0.51, 0, -2.55]]}, {"site": "O6", "mean": -3.06, "tensor": [[-4.27, 0, -0.57], [0, -2.33, 0], [-0.64, 0, -2.59]]}, {"site": "O7", "mean": -2.86, "tensor": [[-5.36, 0, -1.32], [0, -1.3, 0], [-1.38, 0, -1.91]]}]}, "ground_state": {"method": "r²SCAN", "program": "dft", "energy_above_hull_meV_per_atom": 0, "magnetic_order": "none"}, "notes_on_the_results": {"notes": ["The field's k-mesh was a little too coarse. So the response is corrected by two thirds of the change that r²SCAN shows from that mesh to a converged one, since HSE06's electronic permittivity changed by about that share in our tests. Uncorrected, its mean is 5.35."]}, "run_times": {"this_property": ["HSE06 single point (22 atoms, 18 k-points): 37 s on 16 vCPUs (AMD EPYC).", "HSE06 DFPT permittivity and Born charges with their ground state (22 atoms, 18 k-points): 14 min on 16 vCPUs (Intel Xeon).", "r²SCAN DFPT permittivity and Born charges with their ground state, 2 runs (22 atoms): 84 s (18 k-points) and 6.9 min (60 k-points, 240-point k-mesh for the field's response in a reduced basis) on 16 vCPUs (Intel Xeon).", "Together these used 6.2 vCPU-hours."]}}